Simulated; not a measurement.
{"formula": "Rb2K3TlBr6", "space_group": "C2/m", "property": "refractive index and optical absorption", "method": {"name": "r²SCAN with spin–orbit coupling, by independent particles, with the shift that would give HSE06's gap without the coupling, and without excitons, local fields or phonons", "program": "dft", "known_error": "In our tests it missed 15 measured gaps of compounds of Tl, Pb or Bi by 0.4 eV on average, mostly too low, and eight refractive indices were 4% too high."}, "notes": ["Each transition is smeared by 0.1 eV, which limits how well an onset is placed.", "In our tests on five halides of Tl or Pb, HSE06's gap with the coupling was 0.4 to 1.0 eV narrower than the measured one.", "The remaining notes are on the crystal's structure and ground state.", "Without spin–orbit coupling, the gap in r²SCAN+rVV10 of a halide of Tl or Pb is typically about 10% too narrow.", "With spin–orbit coupling a gap in r²SCAN+rVV10 is usually too narrow, so it needn't be nearer the real one than the gap without."], "values": {"refractive_index_at_long_wavelengths": 1.71, "electronic_permittivity": 2.92, "refractive_index_at_589_nm": 1.75, "birefringence_at_long_wavelengths": 0.007, "birefringence_at_589_nm": 0.008, "abbe_number": 25, "onset_of_direct_absorption_at_1_per_μm_eV": 4.44, "onset_above_band_gap_eV": 0.01, "onset_of_direct_absorption_at_10_per_μm_eV": 4.69, "direct_absorption_at_589_nm_per_μm": 0, "efficiency_of_an_ideal_solar_cell_0.5_μm_thick_by_direct_absorption_percent": 0.0}, "structure": {"cell": {"a": 20.533, "b": 4.693, "c": 9.43, "beta": 103.7}, "sites": [["Rb", "4i", 0.3344, 0, 0.1692], ["K", "2a", 0, 0, 0], ["K", "4i", 0.3334, 0, 0.6663], ["Tl", "2c", 0, 0, 0.5], ["Br", "4i", 0.1639, 0, 0.0902], ["Br", "4i", 0.1675, 0, 0.574], ["Br", "4i", 0.4966, 0, 0.7517]], "relaxed_in": "r²SCAN+rVV10", "starting_structure": "a calculated one from the Alexandria database"}, "ground_state": {"method": "r²SCAN+rVV10", "program": "dft", "energy_above_hull_meV_per_atom": 9, "magnetic_order": "none"}, "notes_on_the_results": {"notes": ["Every transition is moved up by 0.45 eV, which without the coupling would make the least direct gap 4.81 eV, as in HSE06. The coupling narrows r²SCAN's least direct gap by 0.37 eV, to 3.99 eV, which the shift makes 4.44 eV. It narrows r²SCAN's band gap by 0.33 eV, and the same change turns the 4.77 eV in HSE06 into 4.44 eV.", "The polarisations' onsets lie close together: their spread, from where one reaches 1 per μm to where all do, is 0.01 eV.", "Up to 11 eV, the mean ε₂, smoothed by 0.1 eV, has 5 peaks, of which the lowest in energy and the most prominent are 1.7 at 4.8 eV, 2.7 at 5.6 eV, 2.4 at 6.5 eV and 3.1 at 8.3 eV.", "Without the coupling, by the same functional and shift, absorption would reach 1 per μm at 4.81 eV, which is 0.04 eV above its band gap of 4.77 eV; the spread between polarisations would be 0.28 eV; the index at 589 nm would be 1.74; the Abbe number would be 27.7; a film's efficiency would be 0.0%."]}, "run_times": {"this_property": ["r²SCAN single point, 2 runs (12 atoms): 8 s (24 k-points) and 20 s (96 k-points) on 4 vCPUs (Intel Xeon).", "r²SCAN single point with band energies, 2 runs (12 atoms, 24 k-points): 9 s (bands at 47 k-points) and 13 s (bands at 76 k-points) on 16 vCPUs (Intel Xeon).", "HSE06 single point with band energies (12 atoms, 15 k-points, bands at 6 k-points): 13 s on 16 vCPUs (AMD EPYC).", "r²SCAN+SOC single point with band energies (12 atoms, 24 k-points, with a search for the band edges over many further k-points): 19 s on 16 vCPUs (Intel Xeon).", "r²SCAN+SOC single point with independent-particle optics (12 atoms, 80 k-points, 640-point k-mesh for the optics, 250 bands): 13 min on 16 vCPUs (Intel Xeon).", "r²SCAN single point with independent-particle optics (12 atoms, 80 k-points, 640-point k-mesh for the optics, 125 bands): 1.9 min on 16 vCPUs (Intel Xeon).", "r²SCAN single point with independent-particle optics (12 atoms, 36 k-points, 125 bands, k·p interpolation between the k-points): 88 s on 4 vCPUs (Intel Xeon).", "Together these used 4.2 vCPU-hours."]}}